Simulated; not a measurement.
{"formula": "MgZnO2", "space_group": "Pmc2_1", "property": "point defect", "of": {"defect": "Tm on Zn's site"}, "method": {"name": "HSE06 supercell at one k-point, with the atoms relaxed from where r²SCAN left them after a search in PBEsol, and corrected for its size, with r²SCAN's changes of energy in a larger supercell of 160 atoms, with the 4f electrons of Tm held in the core, as many as Tm³⁺ has", "program": "VASP 6.6.1, with our DFT code for the band gap and the permittivities, and pydefect 0.10.1 for the correction", "known_error": "This sort of defect wasn't checked systematically, but donors' levels deeper than 0.1 eV were 0.3 eV from measured ones on average, and anion vacancies' 0.5 eV; any level at which the 4f shell of Tm gains or loses an electron is missing, and so is any charge that needs one; those tests had no larger supercell and no relaxation in the hybrid."}, "notes": ["Charges from +1 to −1 were calculated, in a supercell of 64 atoms whose images lie 10.0 Å apart. There, at one mean-value k-point, away from Γ, VASP relaxed ten defect structures with PBEsol, and then, with r²SCAN, the best at each charge that the defect held. A relaxation stops, often at its first step in the second functional, once it is predicted to gain under 4 meV more in the first or 8 meV in the second, and that gain is counted. One that runs out of steps may have up to 50 meV left. The size correction (after Kumagai and Oba) uses a static permittivity of 6.5 to 7.7 by axis.", "The 4f electrons of Tm are held in the core, so any band edge, level or trapping that they would bring is left out.", "A DX centre isn't ruled out, since the search has missed that deep state of charge −1 in other such donors. Only the nearest neighbours are listed, so longer bonds may be left out.", "The remaining notes are on the crystal's structure and ground state.", "The gap in r²SCAN is typically 20 to 30% too narrow, by our tests."], "caution": "Some of these results are doubtful; see the notes after them.", "structure": {"cell": {"a": 3.265, "b": 5.614, "c": 5.153}, "sites": [["Mg", "2a", 0, 0.1706, 0], ["Zn", "2b", 0.5, 0.3329, 0.5002], ["O", "2a", 0, 0.1638, 0.6163], ["O", "2b", 0.5, 0.3324, 0.1146]], "relaxed_in": "r²SCAN", "starting_structure": "an ordered model of a disordered alloy, made by putting other elements into a structure from the Materials Project or the Crystallography Open Database and relaxing it with the learned potential PET-OMat"}, "values": {"host_band_gap_eV": 3.86, "stable_charges": [1, 0], "transition_levels": [{"charges": "+1/0", "above_valence_band_eV": 3.77, "below_conduction_band_eV": 0.08, "kind": "shallow donor"}]}, "ground_state": {"method": "r²SCAN", "program": "our DFT code", "energy_above_hull_meV_per_atom": 51, "magnetic_order": "none"}, "notes_on_the_results": {"notes": ["VASP then relaxed the perfect cell and two of the defect's structures in HSE06, on the same lattice. The perfect cell's atoms moved by up to 0.01 Å, which gained 0.00 eV, and the defect's structures were given the same moves beforehand. The valence-band top is the perfect cell's highest level, moved by r²SCAN's step from its k-point to the true top, and the gap of 3.9 eV is HSE06's by our DFT code.", "With r²SCAN, VASP also relaxed the states that are stable or nearly so in a larger supercell, of 160 atoms whose images lie 13.1 Å apart, and corrected them likewise. That changed their energies by −0.01 eV at +1. HSE06 wasn't run in that cell, and its energies at those charges are given the same changes.", "As the Fermi level rises through the gap, the defect's charge goes from +1 to 0. (+1/0) is shallow: no deeper state of its electron was found, and a hydrogen-like model with a calculated band mass of 0.3 free-electron masses binds it by roughly 0.084 eV. No negative state was found to be stable in the gap.", "Counting from the valence-band top, the study from r²SCAN's energies, in the same gap, has (+1/0) shallow, about 0.084 eV from the conduction-band bottom by a hydrogen-like model.", "At a charge of +1, it has 4 O at 2.08 to 2.11 Å, where Zn had 4 O at 1.98 Å.", "In HSE06 some of the charge is in a band at a charge of 0, so that state is left out.", "The defect's own relaxation in HSE06 gained 0.01 eV at +1.", "These further numbers aren't settled. A state at a charge of 0 isn't counted, since some of the charge is in a band. If it is counted, then by HSE06's own states, at +1 and 0, (+1/0) lies 0.40 eV inside the conduction band. The energy of so spread an electron depends on the cell. At its one k-point, the perfect crystal's lowest empty level lies 0.86 eV above the conduction-band bottom, and the electron gains up to 0.17 eV by exchange with itself.", "A shallow level's depth isn't the hybrid's own, since the model takes its mass and permittivity from the study in r²SCAN. HSE06 often makes so wide a gap too narrow, by a few tenths of an eV or, in the widest, by over 2 eV, so levels may lie further from one edge or both than is given, and one just inside the true gap may be missed.", "Another form of this crystal is 1 meV per atom lower, so this one may be unstable to a distortion that this supercell can't hold."]}, "run_times": {"this_property": ["Our DFT code, r²SCAN single point (8 atoms, 90 k-points): 12 s on 4 vCPUs (Intel Xeon).", "Our DFT code, HSE06 single point with band energies (8 atoms, 108 k-points, bands at 4 k-points): 38 s on 16 vCPUs (AMD EPYC).", "Our DFT code, r²SCAN single point with band energies (8 atoms, 250 k-points, bands at 4 k-points): 14 s on 4 vCPUs (Intel Xeon).", "Our DFT code, r²SCAN DFPT Γ-point phonons, permittivity and Born charges with their ground state (8 atoms, 160 k-points, further k-points of its own for the field's response): 16 s on 16 vCPUs (AMD EPYC).", "pydefect, finite-size charge corrections, 11 runs: 2 to 4 s each on 4 vCPUs (AMD EPYC), summing to 28 s.", "Its runs, timed or not, include those on the perfect crystal, and the semilocal search for the defect's structures."]}}